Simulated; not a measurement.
{"formula": "SnP2O7", "space_group": "Pa-3", "property": "band gap under pressure", "method": {"name": "r²SCAN, from cells of slightly less and more volume with the shape and atoms relaxed, at 0 K", "program": "dft", "known_error": "In our tests of r²SCAN on nine mostly stiff crystals without moments, the gap's dE/d ln V was on average 1.0 eV from the measured one and its dE/dP 7 meV per GPa, though a soft crystal's error per GPa can be many times that."}, "notes": ["The slopes leave out spin–orbit coupling, which can change them.", "The remaining notes are on the crystal's structure and ground state.", "A real form can lie above another if it is made at high pressure or temperature. DFT can also misrank two forms, as r²SCAN puts rutile above anatase, and hcp Co above bcc.", "The gap in r²SCAN is typically 20 to 30% too narrow, by our tests."], "caution": "The crystal's structure or ground state is in some doubt; see the notes after the results.", "values": {"gap_slope_with_pressure_meV_per_GPa": 127, "gap_slope_with_log_volume_eV": -14.7, "least_direct_gap_slope_with_log_volume_eV": -14.7, "hydrostatic_bulk_modulus_GPa": 116}, "structure": {"cell": {"a": 8.274}, "sites": [["Sn", "4a", 0, 0, 0], ["P", "8c", 0.3898, 0.3898, 0.3898], ["O", "4b", 0.5, 0.5, 0.5], ["O", "24d", 0.053, 0.718, 0.4073]], "relaxed_in": "r²SCAN", "starting_structure": "a calculated one from the Open Quantum Materials Database"}, "ground_state": {"method": "r²SCAN", "program": "dft", "energy_above_hull_meV_per_atom": 49, "band_gap_eV": 4.54, "band_gap_with_spin_orbit_eV": 4.54, "magnetic_order": "none"}, "notes_on_the_results": {"notes": ["With 2% less and more volume (steps of 0.02 in ln V), and the shape and atoms relaxed, the pressure changes by +2.26 and −2.36 GPa, which is a bulk modulus of 116 GPa.", "The r²SCAN gap changes by +277 meV when squeezed and by −310 meV when stretched, so dE/d ln V is −14.70 eV and dE/dP is 127.2 meV per GPa.", "The gap stays direct, so the least direct gap has nearly the same slope.", "The remaining notes are on the crystal's structure and ground state.", "The crystal lies 49 meV per atom above another structure of this formula, one from the Materials Project in space group P-1."]}, "run_times": {"this_property": ["r²SCAN relaxation in a fixed cell, 3 runs (40 atoms, 5×5×5 k-mesh): from 29 s (2 steps) to 49 s (5 steps) on 16 vCPUs (Intel Xeon), summing to 1.9 min.", "r²SCAN single point with band energies, 3 runs (40 atoms, 3×3×3 k-mesh, bands at 6 k-points): 11 to 13 s each on 16 vCPUs (Intel Xeon), summing to 36 s.", "Together these used 40 vCPU-minutes."]}}